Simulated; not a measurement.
{"formula": "ScVNi2Sn2", "space_group": "Pmn2_1", "property": "band gap", "method": {"name": "HSE06, without phonons or spin–orbit coupling, but for the values that name the coupling", "program": "dft", "known_error": "In our tests on eight compounds of Cr, Fe, Co or Ni without moments, HSE06's gap was always wider than the measured one, by 0.5 to 2.3 eV, about as much as it lay above plain r²SCAN's."}, "notes": ["The change that spin–orbit coupling makes to the gap is from HSE06 made self-consistent with it.", "Coordinates of k are in the reciprocal axes of the conventional cell."], "structure": {"cell": {"a": 4.204, "b": 8.392, "c": 5.965}, "sites": [["Sc", "2a", 0, 0.1224, 0], ["V", "2a", 0, 0.6257, 0.0203], ["Ni", "2a", 0, 0.3881, 0.2725], ["Ni", "2a", 0, 0.8558, 0.2431], ["Sn", "2a", 0, 0.1304, 0.4968], ["Sn", "2a", 0, 0.6214, 0.5264]], "relaxed_in": "r²SCAN", "starting_structure": "a calculated one from the Open Quantum Materials Database"}, "values": {"band_gap_eV": 0.56, "gap_type": "indirect", "valence_top_at": "zone-boundary point k = (0, 0.5, 0)", "conduction_bottom_at": "zone-boundary point k = (0.5, 0, 0)", "least_direct_gap_eV": 0.7, "least_direct_gap_at": "Γ", "band_gap_with_spin_orbit_eV": 0.55, "least_direct_gap_with_spin_orbit_eV": 0.7}, "ground_state": {"method": "r²SCAN", "program": "dft", "energy_above_hull_meV_per_atom": 0, "band_gap_eV": 0.42, "band_gap_with_spin_orbit_eV": 0.42, "magnetic_order": "none"}, "run_times": {"this_property": ["HSE06 single point with band energies, 2 runs (12 atoms): 18 s (16 k-points, bands at 1 k-point) and 48 s (108 k-points, bands at 6 k-points) on 16 vCPUs.", "HSE06+SOC single point with band energies (12 atoms, 16 k-points, bands at 1 k-point): 2.0 min on 16 vCPUs (AMD EPYC).", "Together these used 50 vCPU-minutes."]}}